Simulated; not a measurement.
{"material": "amorphous SiO₂/largely crystalline HfO₂ with an oxide layer of 75% W and 25% Pb", "family": "dipole layers between amorphous silica and largely crystalline hafnia", "design": {"dopant": "Pb", "codopant": "W", "share": 75}, "added_cations_1e14_per_cm2": {"Pb": 1.81, "W": 5.44}, "method": "Learned potentials made this structure. NEP89 quenched the two films, and PET-MAD relaxed them, and then, with every mass set to 25 u, melted the middle of the stack at 5000 K, held it at 3200 K for 4.5 ps, cooled it to 1400 K in 9 ps and then to 100 K, and relaxed it. r²SCAN at 500 eV (PAW, Γ point, dipole correction) then relaxed it for up to 12 steps, towards 0.12 eV/Å. Atoms tagged 0 stayed where the potentials put them, and those tagged 2 moved as one body. The undoped stacks' and crystalline oxides' values were calculated beforehand in the DFT code, with the same PAW files. A threshold shift is the vacuum step of a blank, which is the same stack with a layer of HfO₂, less this stack's.", "check_against_measurements": "This method missed its check: for six elements, differences between mean shifts were 0.32 V off, where 0.25 was allowed and predicting no change gives 0.44. That supports a large change's direction, and not its size. The other quantities are unchecked. No measured shift was compared for Pb. No measured shift was compared for W.", "limits": "There is no silicon channel, gate metal or fixed charge, and the layer was put at the interface by hand. The potentials have no explicit long-range electrostatics. PET-MAD's energies favour large dipoles more than r²SCAN's do, so it probably exaggerates differences between layers. The slab's free faces can set its gap. The melt's height is fixed by an assumed volume for each oxide, which the added thickness mostly repeats.", "note": "This is one small glass. Its step scatters from glass to glass by 0.6 to 1.2 V, depending on the layer, so only the mean of many is a prediction. A state's shares are as the DFT code divides it among the atoms, and another division would give other shares.", "zero_of_the_shifts": "The blank only adds HfO₂ to HfO₂, which should shift nothing, yet its vacuum step lies 0.26 ± 0.05 V from that of the stack with no layer, for an unknown cause. So the zero of these shifts is unsure by about that much, and those from the blank were mostly more negative than the measured ones.", "threshold_shift_of_all_cells_V": {"mean": -0.523, "standard_error": 0.065, "cells": 128, "mean_from_the_stack_with_no_layer": -0.258}, "r2SCAN": {"vacuum_step_hafnia_less_silica_eV": -0.907, "slab_gap_eV": 3.015, "highest_filled_state_shares": {"O": 0.95, "Si": 0.0, "Hf": 0.03, "W": 0.01, "Pb": 0.01}, "lowest_empty_state_shares": {"O": 0.39, "Si": 0.01, "Hf": 0.03, "W": 0.57, "Pb": 0.0}, "threshold_shift_V": -0.686, "largest_force_left_eV_per_angstrom": 0.791, "dopants": {"Pb": {"effective_coordination_number": 4.19, "oxygen_bond_angstrom": 2.408, "share_of_its_oxygens_on_Si": 0.0, "share_of_its_oxygens_on_Hf": 0.56}, "W": {"effective_coordination_number": 4.36, "oxygen_bond_angstrom": 1.819, "share_of_its_oxygens_on_Si": 0.08, "share_of_its_oxygens_on_Hf": 0.46}}, "Si_O_Si_bridges": 47, "oxygens_on_one_Si": 2, "O_O_bonds": 0}, "structure_from_the_learned_potentials": {"cell_angstrom": [10.5, 10.5, 31.0], "elements": "O O O Si O O Si O O Si Si Si O O Si Si O Si O Si O Si Si Si O O Si O Si O O O Si Si O O Si O O Si O O Si O O O O O O O O O O Si O Si Si O O Si O O O O O O O O Si O O O O O O O Hf Hf Hf Hf Hf Hf O Hf O Hf O O O O Hf O Hf O O O Hf O O Hf O O O O O O Hf Hf O O O O Hf Hf O O O O O O O O O O Hf O O O O O Hf Hf Hf Hf O Hf O Hf O O O O O Hf O W O O O O O O O O O O O O O O O W Pb W O W O O W W O Pb", "tags": "1001000010000011101111011111001000101000010000101111001100011000011101012112222121111112122211222211221111112121212121112122212122112222121212211111111111111111111111111111", "positions_angstrom": [[1.312, 10.5, 13.09], [1.394, 6.51, 7.676], [8.62, 4.161, 5.418], [0.442, 6.737, 11.276], [8.257, 10.079, 8.958], [5.277, 7.773, 5.89], [3.845, 8.242, 6.458], [9.301, 0.424, 6.856], [5.444, 8.193, 10.423], [4.896, 7.31, 9.169], [1.675, 0.043, 9.044], [8.517, 4.153, 8.546], [9.757, 8.275, 7.59], [2.667, 0.768, 8.007], [8.449, 10.223, 10.581], [7.036, 2.484, 11.304], [5.697, 2.438, 12.22], [6.628, 7.547, 6.744], [4.12, 6.084, 9.926], [2.869, 0.378, 13.337], [4.054, 2.17, 10.175], [6.636, 7.897, 11.505], [4.367, 3.67, 6.461], [4.424, 8.177, 13.255], [9.964, 10.274, 11.115], [9.705, 5.887, 11.965], [8.294, 5.255, 11.401], [0.817, 8.173, 11.958], [2.022, 5.938, 6.293], [6.277, 7.185, 8.311], [7.882, 8.849, 11.213], [3.202, 4.806, 6.326], [3.911, 0.792, 6.996], [8.727, 9.536, 7.507], [6.518, 2.739, 9.767], [3.847, 7.892, 8.062], [0.87, 9.788, 11.704], [3.892, 2.138, 6.038], [4.679, 3.568, 8.05], [0.535, 7.675, 8.396], [0.061, 2.708, 6.587], [9.29, 8.916, 17.013], [7.195, 4.681, 6.088], [7.486, 8.92, 6.676], [1.434, 8.998, 8.64], [0.747, 5.16, 5.576], [4.107, 5.438, 15.325], [3.81, 9.864, 6.215], [10.472, 7.077, 9.776], [7.753, 1.04, 11.229], [6.007, 8.292, 12.933], [3.197, 1.774, 12.602], [7.202, 4.192, 7.626], [10.064, 4.243, 6.238], [7.105, 6.341, 11.622], [3.396, 5.771, 11.368], [5.148, 2.332, 8.979], [7.341, 6.294, 6.027], [0.371, 0.977, 8.842], [4.169, 2.69, 11.715], [1.984, 10.371, 10.629], [2.702, 7.331, 5.704], [9.688, 4.899, 7.689], [8.979, 2.593, 8.663], [5.714, 4.137, 5.61], [1.778, 5.822, 11.256], [3.8, 4.268, 11.826], [8.402, 5.062, 9.824], [9.943, 1.676, 7.711], [3.81, 6.895, 12.469], [5.21, 1.019, 7.992], [3.716, 9.571, 12.877], [9.923, 0.775, 25.582], [1.261, 9.461, 19.757], [0.884, 1.41, 20.567], [1.173, 3.168, 23.566], [2.926, 4.586, 24.047], [1.173, 1.923, 25.154], [8.179, 7.168, 25.157], [10.011, 5.388, 19.882], [6.425, 4.587, 24.046], [8.105, 3.286, 21.359], [9.782, 0.59, 18.174], [8.059, 8.241, 21.498], [1.156, 6.798, 19.725], [2.708, 0.364, 20.296], [6.445, 7.111, 21.111], [8.185, 8.417, 23.574], [6.914, 8.055, 16.22], [1.175, 5.696, 23.767], [9.926, 9.832, 24.06], [1.177, 8.418, 23.574], [1.331, 3.101, 21.485], [9.736, 7.01, 21.284], [9.929, 8.464, 25.536], [2.925, 8.466, 25.53], [8.174, 1.921, 25.152], [2.923, 3.218, 25.522], [1.27, 5.181, 15.519], [6.161, 5.832, 19.452], [9.924, 3.217, 25.527], [4.674, 0.448, 23.763], [9.947, 9.543, 21.862], [6.751, 5.677, 14.951], [6.447, 9.478, 21.975], [2.856, 7.138, 21.642], [4.703, 8.41, 21.339], [2.911, 5.733, 20.173], [4.676, 5.7, 23.759], [1.313, 4.312, 19.941], [6.422, 3.217, 25.518], [2.944, 4.445, 21.906], [2.923, 9.834, 24.056], [5.582, 0.999, 18.844], [2.93, 6.023, 25.575], [6.391, 4.196, 22.037], [8.177, 0.444, 23.768], [9.967, 4.126, 21.858], [3.131, 1.932, 21.506], [6.03, 2.136, 20.428], [2.924, 0.778, 25.578], [3.024, 2.985, 16.254], [1.172, 0.446, 23.769], [4.672, 3.174, 23.563], [6.424, 9.835, 24.055], [8.419, 9.194, 19.671], [6.426, 6.024, 25.574], [4.589, 10.005, 20.029], [8.18, 3.168, 23.566], [8.177, 5.697, 23.763], [9.754, 0.295, 20.17], [4.717, 3.224, 21.447], [4.673, 1.923, 25.148], [4.678, 7.17, 25.153], [9.925, 6.022, 25.579], [9.926, 4.583, 24.051], [8.999, 3.311, 16.274], [1.176, 7.169, 25.158], [4.42, 7.121, 19.698], [6.427, 8.466, 25.527], [2.858, 9.622, 21.916], [4.676, 8.422, 23.571], [6.422, 0.777, 25.576], [1.068, 8.131, 21.357], [3.522, 1.456, 18.716], [8.312, 3.339, 17.916], [8.532, 1.381, 21.164], [4.434, 7.913, 14.864], [5.128, 1.535, 16.853], [4.626, 4.526, 19.904], [9.722, 0.65, 15.218], [7.596, 7.053, 18.547], [6.42, 9.831, 18.061], [7.95, 5.084, 20.28], [9.599, 5.27, 17.952], [1.514, 1.135, 16.935], [7.934, 3.73, 11.896], [6.9, 4.409, 17.973], [9.334, 3.198, 19.463], [3.627, 9.801, 17.205], [3.236, 0.635, 14.886], [5.67, 6.756, 15.758], [9.462, 5.528, 15.74], [7.753, 8.674, 17.869], [7.418, 1.805, 18.13], [2.792, 4.726, 16.29], [2.81, 5.379, 17.941], [5.364, 6.329, 17.441], [0.046, 0.032, 16.574], [3.422, 0.978, 16.694], [1.077, 9.119, 16.096], [2.217, 8.054, 17.729]]}, "structure_after_r2SCAN": {"cell_angstrom": [10.5, 10.5, 31.0], "elements": "O O O Si O O Si O O Si Si Si O O Si Si O Si O Si O Si Si Si O O Si O Si O O O Si Si O O Si O O Si O O Si O O O O O O O O O O Si O Si Si O O Si O O O O O O O O Si O O O O O O O Hf Hf Hf Hf Hf Hf O Hf O Hf O O O O Hf O Hf O O O Hf O O Hf O O O O O O Hf Hf O O O O Hf Hf O O O O O O O O O O Hf O O O O O Hf Hf Hf Hf O Hf O Hf O O O O O Hf O W O O O O O O O O O O O O O O O W Pb W O W O O W W O Pb", "tags": "1001000010000011101111011111001000101000010000101111001100011000011101012112222121111112122211222211221111112121212121112122212122112222121212211111111111111111111111111111", "positions_angstrom": [[1.231, 10.496, 13.069], [1.394, 6.51, 7.676], [8.62, 4.161, 5.418], [0.445, 6.711, 11.252], [8.257, 10.079, 8.958], [5.277, 7.773, 5.89], [3.845, 8.242, 6.458], [9.301, 0.424, 6.856], [5.397, 8.196, 10.435], [4.896, 7.31, 9.169], [1.675, 0.043, 9.044], [8.517, 4.153, 8.546], [9.757, 8.275, 7.59], [2.667, 0.768, 8.007], [8.422, 10.218, 10.587], [7.035, 2.499, 11.301], [5.702, 2.41, 12.216], [6.628, 7.547, 6.744], [4.14, 6.05, 9.901], [2.76, 0.372, 13.471], [4.061, 2.135, 10.182], [6.548, 7.918, 11.568], [4.367, 3.67, 6.461], [4.293, 8.064, 13.339], [9.949, 10.167, 11.07], [9.695, 5.891, 11.941], [8.273, 5.288, 11.39], [0.861, 8.132, 11.943], [2.022, 5.938, 6.293], [6.277, 7.185, 8.311], [7.752, 8.928, 11.283], [3.202, 4.806, 6.326], [3.911, 0.792, 6.996], [8.727, 9.536, 7.507], [6.514, 2.749, 9.763], [3.847, 7.892, 8.062], [0.864, 9.75, 11.685], [3.892, 2.138, 6.038], [4.679, 3.568, 8.05], [0.535, 7.675, 8.396], [0.061, 2.708, 6.587], [8.362, 8.465, 17.542], [7.195, 4.681, 6.088], [7.486, 8.92, 6.676], [1.434, 8.998, 8.64], [0.747, 5.16, 5.576], [2.868, 5.434, 15.792], [3.81, 9.864, 6.215], [10.456, 7.081, 9.766], [7.814, 1.088, 11.214], [5.869, 8.229, 12.998], [3.24, 1.69, 12.66], [7.202, 4.192, 7.626], [10.064, 4.243, 6.238], [7.094, 6.379, 11.639], [3.37, 5.714, 11.317], [5.148, 2.332, 8.979], [7.341, 6.294, 6.027], [0.371, 0.977, 8.842], [4.161, 2.631, 11.736], [1.981, 10.36, 10.629], [2.702, 7.331, 5.704], [9.688, 4.899, 7.689], [8.979, 2.593, 8.663], [5.714, 4.137, 5.61], [1.751, 5.758, 11.17], [3.77, 4.215, 11.812], [8.367, 5.073, 9.814], [9.943, 1.676, 7.711], [3.726, 6.866, 12.402], [5.21, 1.019, 7.992], [3.619, 9.524, 13.157], [8.913, 0.185, 26.07], [0.273, 8.917, 20.272], [-0.122, 0.81, 21.153], [0.164, 2.578, 24.054], [1.916, 3.995, 24.535], [0.163, 1.333, 25.642], [7.169, 6.577, 25.645], [9.048, 4.816, 20.362], [5.416, 3.996, 24.534], [7.155, 2.684, 21.866], [9.079, 0.127, 18.607], [7.056, 7.73, 21.944], [0.149, 6.259, 20.224], [1.717, -0.192, 20.793], [5.499, 6.53, 21.505], [7.175, 7.827, 24.062], [6.154, 7.376, 16.621], [0.165, 5.106, 24.254], [8.916, 9.242, 24.548], [0.167, 7.827, 24.061], [0.321, 2.54, 21.969], [8.665, 6.43, 21.715], [8.919, 7.874, 26.024], [1.915, 7.876, 26.018], [7.165, 1.33, 25.64], [1.913, 2.628, 26.01], [0.16, 4.418, 16.006], [5.092, 5.318, 19.775], [8.914, 2.626, 26.015], [3.664, -0.143, 24.251], [8.925, 8.988, 22.314], [5.612, 4.977, 15.449], [5.417, 8.894, 22.455], [1.834, 6.582, 22.142], [3.708, 7.818, 21.84], [1.883, 5.183, 20.68], [3.667, 5.11, 24.246], [0.335, 3.756, 20.417], [5.412, 2.627, 26.006], [1.923, 3.894, 22.402], [1.913, 9.244, 24.544], [4.587, 0.364, 19.316], [1.92, 5.433, 26.063], [5.432, 3.623, 22.5], [7.167, -0.146, 24.255], [8.954, 3.617, 22.361], [2.117, 1.427, 21.907], [4.83, 1.427, 20.972], [1.914, 0.187, 26.066], [2.357, 2.739, 16.872], [0.162, -0.145, 24.257], [3.662, 2.583, 24.051], [5.414, 9.244, 24.543], [7.407, 8.723, 20.114], [5.416, 5.433, 26.062], [3.56, 9.325, 20.448], [7.17, 2.578, 24.053], [7.167, 5.106, 24.251], [8.739, -0.194, 20.592], [3.723, 2.708, 21.926], [3.663, 1.333, 25.636], [3.668, 6.58, 25.641], [8.915, 5.432, 26.067], [8.916, 3.993, 24.539], [7.919, 2.71, 16.981], [0.166, 6.578, 25.646], [3.395, 6.555, 20.199], [5.418, 7.875, 26.015], [1.886, 9.07, 22.405], [3.666, 7.832, 24.059], [5.412, 0.187, 26.064], [0.032, 7.584, 21.83], [2.477, 0.595, 19.004], [7.242, 2.947, 18.612], [7.472, 0.782, 21.667], [4.126, 7.564, 14.867], [4.3, 1.096, 17.422], [3.603, 3.984, 20.353], [8.87, -0.143, 15.613], [6.656, 6.516, 19.051], [5.462, 9.268, 18.402], [6.874, 4.256, 20.464], [8.588, 4.719, 18.45], [0.742, 0.625, 16.942], [7.901, 3.768, 11.896], [5.753, 3.932, 18.297], [8.485, 2.601, 20.04], [2.883, 9.336, 16.945], [2.814, 0.758, 15.041], [4.716, 6.28, 16.11], [8.377, 4.834, 16.235], [6.814, 8.107, 18.282], [6.453, 1.361, 18.938], [1.751, 4.388, 16.754], [1.702, 5.086, 18.387], [4.311, 6.038, 17.848], [-0.74, -0.521, 17.019], [2.654, 0.562, 16.902], [0.231, 8.468, 16.832], [1.695, 7.73, 18.404]]}, "run_times": ["melt and quench of 2 cells with the learned potential PET-MAD, 64 runs (172 atoms): 2,232 to 5,396 s each on 4 vCPUs (AMD EPYC, Intel Xeon).", "r²SCAN relaxation, 128 runs (172 atoms): 120 to 1,000 s each on 16 vCPUs (AMD EPYC, Intel Xeon).", "HSE06 single point, 4 runs (172 atoms): 479 to 562 s each on 16 vCPUs (AMD EPYC)."]}